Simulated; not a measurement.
{"formula": "Ni3AuGa2", "space_group": "P4/mmm", "property": "orbital make-up of the electronic states", "method": {"name": "r²SCAN, with Löwdin's projections of the states", "program": "our DFT code", "known_error": "In our tests on 61 crystals, our DFT code and VASP agreed within 0.05 eV on a centre and 1 point on a share nine times in ten, but another choice of orbitals often changes a share by 10 to 60% of itself, and typically moves a centre by 0.1 eV, or by 0.3 for an early metal's d and 0.7 for a metal's p."}, "notes": ["Our DFT code projects the states on free atoms' orbitals, made orthogonal by Löwdin's method, and our own script averages over energy, so counts and shares are approximate.", "A shell's centre is the mean energy of the middle 80% of its filled states, over all its element's atoms, and its marks are the means around their 10% and 90% points. Its count includes its share of the bonds, so a formally empty shell has one too.", "Energies are from the Fermi level, and states are counted down to −12 eV, or −17 for Ga 4s and Ga 4p. A shell may have gaps between its marks, so its centre is a mean and needn't be a level. Weight in a distant band can pull a mark far out, and the centre too.", "Densities of states are of both spins, and are converged to about 5%, except beside narrow peaks and in dips. Those at the Fermi level are averaged over about 0.1 eV, so beside a steep edge they take in its tail.", "The rest of the states lies in shells that aren't named, such as most elements' outer s, or in no orbital, as between the atoms. Most metals' empty p shells aren't projected on, so their neighbours' counts and shares take in part of that weight.", "These states are calculated without spin–orbit coupling, which would split Au 5d."], "values": {"filled_shells": {"Ni 3d": {"electrons_per_atom": 8.9, "centre_eV": -1.86, "lower_mark_eV": -3.8, "upper_mark_eV": -0.8}, "Au 5d": {"electrons_per_atom": 9.7, "centre_eV": -4.71, "lower_mark_eV": -6.2, "upper_mark_eV": -2.0}, "Ga 4s": {"electrons_per_atom": 1.1, "centre_eV": -7.75, "lower_mark_eV": -10.8, "upper_mark_eV": -3.9}, "Ga 4p": {"electrons_per_atom": 2.5, "centre_eV": -4.66, "lower_mark_eV": -9.0, "upper_mark_eV": -1.3}}, "states_at_the_fermi_level_per_eV_per_atom": 0.46, "mean_states_per_eV_per_atom_in_ranges_from_the_fermi_level": {"−1.5 to 0 eV": 1.26, "−0.3 to 0 eV": 0.53, "0 to 0.3 eV": 0.43, "0 to 1.5 eV": 0.32}, "shares_at_the_fermi_level_percent": {"Ni 3d": 64, "Ga 4p": 18, "Au 5d": 4, "Ga 4s": 3, "the rest": 12}, "states_at_the_fermi_level_per_eV_per_atom_of_its_element": {"Ni 3d": 0.58, "Au 5d": 0.1, "Ga 4s": 0.039, "Ga 4p": 0.24}}, "structure": {"cell": {"a": 2.891, "c": 9.025}, "sites": [["Ni", "1a", 0, 0, 0], ["Ni", "2g", 0, 0, 0.305], ["Au", "1d", 0.5, 0.5, 0.5], ["Ga", "2h", 0.5, 0.5, 0.1604]], "relaxed_in": "r²SCAN", "starting_structure": "a calculated one from the Alexandria database"}, "ground_state": {"method": "r²SCAN", "program": "our DFT code", "energy_above_hull_meV_per_atom": 60, "magnetic_order": "none"}, "notes_on_the_results": {"notes": ["Within 1.5 eV of the Fermi level the density of states, per eV and atom and averaged over about 0.1 eV, is highest (2.45) at the lower end of that range. Within 1.5 eV of the Fermi level it is lowest (0.24) at the upper end of that range."]}, "run_times": {"this_property": ["Our DFT code, r²SCAN single point with density of states (6 atoms, 576 k-points, 4,232-point k-mesh for the density of states): 48 s on 4 vCPUs (AMD EPYC)."]}}